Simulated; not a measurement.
{"formula": "LiScPu2S4", "space_group": "P2/m", "property": "orbital make-up of the electronic states", "method": {"name": "r²SCAN, with Löwdin's projections of the states", "program": "our DFT code", "known_error": "In our tests on 61 crystals, our DFT code and VASP agreed within 0.05 eV on a centre and 1 point on a share nine times in ten, but another choice of orbitals often changes a share by 10 to 60% of itself, and typically moves a centre by 0.1 eV, or by 0.3 for an early metal's d and 0.7 for a metal's p."}, "notes": ["Our DFT code projects the states on free atoms' orbitals, made orthogonal by Löwdin's method, and our own script averages over energy, so counts and shares are approximate.", "A shell's centre is the mean energy of the middle 80% of its filled states, over all its element's atoms, and its marks are the means around their 10% and 90% points. Its count includes its share of the bonds, so a formally empty shell has one too.", "Energies are from the Fermi level, and states are counted down to −12 eV, or −17 for Sc 3d, Pu 6d and S 3p. A shell may have gaps between its marks, so its centre is a mean and needn't be a level. Weight in a distant band can pull a mark far out, and the centre too.", "In reality the 5f states of Pu are much changed by spin–orbit coupling and by correlation, which are left out, so their figures are only a rough guide.", "Densities of states are of both spins, and are converged to about 5%, except beside narrow peaks and in dips. Those at the Fermi level are averaged over about 0.1 eV, so beside a steep edge they take in its tail.", "The rest of the states lies in shells that aren't named, such as most elements' outer s, or in no orbital, as between the atoms. Most metals' empty p shells aren't projected on, so their neighbours' counts and shares take in part of that weight.", "The d shells of Sc and Pu are wide enough to take in part of the neighbours' states, so their weight in the filled states and at the Fermi level can be too high.", "The remaining notes are on the crystal's structure and ground state.", "A partly filled 5f shell has several states in r²SCAN, and a calculation can end in one that is up to 0.1 eV per atom above the lowest, with another gap and another ranking of the magnetic orders. In our tests, r²SCAN's volumes for metals with moments on plutonium ran from 6% too small to 10% too large.", "The ground state's moments on plutonium are the spins alone, without the orbital moments that spin–orbit coupling brings. The real moments on plutonium, and their order, may be quite different, and in many such metals they vanish.", "DFT can miss strong correlation in the 5f bands of plutonium, so the real states at the Fermi level may be quite different.", "r²SCAN can give a metal moments that are too large, or that the real one lacks, and can choose the wrong order."], "structure": {"cell": {"a": 6.72, "b": 3.836, "c": 6.649, "beta": 108.99}, "sites": [["Li", "1a", 0, 0, 0], ["Sc", "1f", 0, 0.5, 0.5], ["Pu", "1e", 0.5, 0.5, 0], ["Pu", "1g", 0.5, 0, 0.5], ["S", "2m", 0.2269, 0, 0.7396], ["S", "2n", 0.2289, 0.5, 0.2484]], "relaxed_in": "r²SCAN", "starting_structure": "a calculated one from the Alexandria database"}, "values": {"filled_shells": {"Sc 3d": {"electrons_per_atom": 1.7, "centre_eV": null, "lower_mark_eV": null, "upper_mark_eV": -0.6}, "Pu 6d": {"electrons_per_atom": 2.1, "centre_eV": null, "lower_mark_eV": null, "upper_mark_eV": -0.7}, "Pu 5f": {"electrons_per_atom": 5.5, "centre_eV": -1.08, "lower_mark_eV": -2.4, "upper_mark_eV": -0.4}, "S 3p": {"electrons_per_atom": 4.6, "centre_eV": -4.4, "lower_mark_eV": -5.8, "upper_mark_eV": -3.2}}, "states_at_the_fermi_level_per_eV_per_atom": 0.29, "mean_states_per_eV_per_atom_in_ranges_from_the_fermi_level": {"−1.5 to 0 eV": 0.89, "−0.3 to 0 eV": 0.22, "0 to 0.3 eV": 1.05, "0 to 1.5 eV": 0.68}, "shares_at_the_fermi_level_percent": {"Pu 5f": 76, "Sc 3d": 9, "Pu 6d": 8, "S 3p": 5, "the rest": 2}, "states_at_the_fermi_level_per_eV_per_atom_of_its_element": {"Sc 3d": 0.22, "Pu 6d": 0.089, "Pu 5f": 0.87, "S 3p": 0.031}}, "ground_state": {"method": "r²SCAN", "program": "our DFT code", "energy_above_hull_meV_per_atom": 45, "magnetic_order": "antiferromagnetic"}, "notes_on_the_results": {"notes": ["Part of Sc 3d lies far down, among the s bands, which pull its lower mark down to −9.1 eV, and can pull its centre too, which comes out at −3.70 eV, so neither is given as a value.", "Part of Pu 6d lies far down, among the s bands, which pull its lower mark down to −14.0 eV, and can pull its centre too, which comes out at −5.34 eV, so neither is given as a value.", "Within 1.5 eV of the Fermi level the density of states, per eV and atom and averaged over about 0.1 eV, is highest (2.63) at −1.15 eV. It stays above half of that from −1.28 to −1.02 eV. Within 1.5 eV of the Fermi level it is lowest (0.20) at −0.15 eV.", "The remaining notes are on the crystal's structure and ground state.", "Spin–orbit coupling takes the ground state's density of states at the Fermi level from 0.29 to 0.44 per eV per atom."]}, "run_times": {"this_property": ["Our DFT code, r²SCAN single point with density of states (16 atoms, 162 k-points, 1,020-point k-mesh for the density of states, spin-polarised): 2.2 min on 16 vCPUs (Intel Xeon)."]}}